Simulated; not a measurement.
{"property": "XPS core-level shifts at a defect", "host": "Hf₀.₅Zr₀.₅O₂ in hafnia's polar orthorhombic form, with Hf and Zr in alternate (001) planes", "formula": "HfZrO4", "space_group": "Pc", "defect": "Zn on a site of Hf", "symbol": "Zn_Hf(-2)", "charge": -2, "series": ["Core-level shifts of the host's atoms around a guest on a site of Hf in Hf₀.₅Zr₀.₅O₂ in hafnia's polar orthorhombic form, with Hf and Zr in alternate (001) planes"], "method": "Every value is calculated by DFT, and not measured, in the plane-wave PAW program VASP 6.6.1. The cell has 144 sites, on a lattice from r²SCAN in our DFT code, with one mean-value k-point, a cutoff of 410 eV, a finer grid for the density than usual and the PAW files Hf_sv_GW, O, Zn and Zr_sv. The start is the lowest state of this charge in an earlier search of many sites, shapes and spins, in r²SCAN and HSE06. Its relaxation is in the meta-GGA r²SCAN, as a closed shell. That state's bonds, charges and core levels are used to choose at most three atoms, within 5.5 Å of the defect. On that structure, r²SCAN, the screened hybrid HSE06 and the GGA PBEsol give each one's binding energy as the difference of two total energies (ΔSCF), without and with a whole core hole. Its electron leaves the cell, the valence electrons relax, and the atoms and the other core electrons are held. The hole has no spin, and there is no spin–orbit coupling. Such an energy holds a constant of the PAW file, so only its shift is given, from a reference in the same supercell. Our own code aligns each cell with the perfect one by its far atoms' core levels, and takes out the potential of a charged defect's images, as Kumagai and Oba's point charges (Phys. Rev. B 89, 195205) in the crystal's calculated static permittivity. Bader charges are from critic2, with the smooth valence density summed in the whole density's basins, so they can differ from all-electron ones. The warm-ups start from neutral atoms' density, which in a charged cell draws a harmless warning from VASP's mixer (BRMIX).", "definitions": "A positive shift is to a higher binding energy. It's that between two peaks of one sample, with one Fermi level, in the limit of few defects. A defect that moves the Fermi level also moves all the peaks together, which isn't counted. A charged defect's own potential is counted, with no screening by free carriers or by a nearby defect of the other sign. The initial-state part is from the Kohn–Sham core level in the ground state, and the screening part is the rest, which is negative where the electrons screen the hole better than at the reference. The final state is the one that an SCF with a closed shell reached, and there are no satellites, widths or intensities. Few atoms lie beside a dilute defect, so a shift doesn't show that its peak could be seen. A small v is a vacancy.", "lab_check": "This method missed its lab check, whose mark was a mean miss of 25%. On 36 shifts of a host's atom with one or two known bonds changed, r²SCAN's mean miss was 0.63 eV, or 56% of the measured shifts' mean size (59% in HSE06 and 52% in PBEsol). Of the 34 that were measured at 0.3 eV or more, it gave 33 the right sign and 1 almost no shift, but it gave the smaller shift of Si–H in silicon the wrong sign. All are lines of O, C, Si, Ge or As, so no metal's line was checked, and none was measured at a lone defect in a bulk crystal. They are of the same bond at a surface, at an interface or in a film, where its strain, screening and charge differ. Our shift was too large in 13 of the 14 where our defect was charged (mostly O–H), and too small in 15 of the 22 where it was neutral. On 6 shifts between two forms of a guest, mostly in heavily doped or implanted samples, r²SCAN's mean miss was 2.55 eV (89%), with every sign right. Most of that miss is from two shifts in SiO₂ between forms of opposite charge, which it made about 2.5 times too large.", "known_error": "In our tests in r²SCAN, a cell about twice as large moved 35 shifts at 16 charged defects by a mean 0.02 eV (1.5% of their mean size) and at most 0.08, and 12 shifts at 6 neutral ones by a mean 0.04 eV (6%) and at most 0.15, at a deep defect in silicon. A cutoff of 600 eV with harder PAW files for the light elements moved 20 shifts by a mean 0.01 eV (0.7%). Like atoms' core levels in the perfect cells differ by up to 0.04 eV, and mostly by under 0.01, so a shift of under 0.1 eV means little. Searching 47 defects again, with three times the random moves, found a state that was over 0.1 eV lower at 5 of their 154 stable charges (3%), all in oxides.", "notes": ["Zn's own line isn't given, as this defect is the reference for Zn's other forms in this crystal."], "lines": [{"line": "O 1s", "atom": "O4", "which": "the O whose bonds the defect changes most, or one of several such, which is on or near a site of its own, 2.1 Å from the nearest part of the defect", "neighbours_in_r²SCAN": "1 Zn at 2.10 Å, 2 Zr at 2.13 to 2.22 Å and 1 Hf at 2.21 Å", "Bader_charge_in_r²SCAN_e": -1.32, "against": "the line of O on the same kind of site in the perfect crystal", "shift_eV": {"r²SCAN": -0.67, "HSE06": -0.72, "PBEsol": -0.63}, "shift_from_the_mean_line_of_all_its_sites_eV": {"r²SCAN": -0.46, "HSE06": -0.49, "PBEsol": -0.41}, "agreement_between_methods": "The three methods agree on the sign. They span 0.09 eV, or 13% of their mean size.", "parts_in_r²SCAN_eV": {"initial_state": -0.54, "screening": -0.13}, "alignment_and_images_included_in_r²SCAN_eV": -0.38, "reference_sites_in_r²SCAN": [{"is_this_atom's": true, "share": 0.25, "neighbours": "2 Hf at 2.12 to 2.24 Å and 2 Zr at 2.15 to 2.26 Å", "Bader_charge_e": -1.34, "shift_from_the_mean_eV": 0.21}, {"share": 0.25, "neighbours": "2 Hf at 2.13 to 2.25 Å and 2 Zr at 2.13 to 2.26 Å", "Bader_charge_e": -1.35, "shift_from_the_mean_eV": 0.23}, {"share": 0.25, "neighbours": "2 Hf at 2.04 to 2.13 Å and 1 Zr at 2.17 Å", "Bader_charge_e": -1.33, "shift_from_the_mean_eV": -0.22}, {"share": 0.25, "neighbours": "2 Zr at 2.04 to 2.16 Å and 1 Hf at 2.13 Å", "Bader_charge_e": -1.32, "shift_from_the_mean_eV": -0.22}]}, {"line": "O 1s", "atom": "O7", "which": "of the O at and around the defect, the one with the largest initial-state shift, which is on or near a site of its own, 2.4 Å from the nearest part of the defect", "neighbours_in_r²SCAN": "2 Zr at 2.07 to 2.20 Å, 1 Hf at 2.13 Å and 1 Zn at 2.42 Å", "Bader_charge_in_r²SCAN_e": -1.33, "against": "the line of O on the same kind of site in the perfect crystal", "shift_eV": {"r²SCAN": -0.86, "HSE06": -0.91, "PBEsol": -0.85}, "shift_from_the_mean_line_of_all_its_sites_eV": {"r²SCAN": -0.64, "HSE06": -0.66, "PBEsol": -0.62}, "agreement_between_methods": "The three methods agree on the sign. They span 0.06 eV, or 7% of their mean size.", "parts_in_r²SCAN_eV": {"initial_state": -0.76, "screening": -0.1}, "alignment_and_images_included_in_r²SCAN_eV": -0.38, "reference_sites_in_r²SCAN": [{"share": 0.25, "neighbours": "2 Hf at 2.12 to 2.24 Å and 2 Zr at 2.15 to 2.26 Å", "Bader_charge_e": -1.34, "shift_from_the_mean_eV": 0.21}, {"is_this_atom's": true, "share": 0.25, "neighbours": "2 Hf at 2.13 to 2.25 Å and 2 Zr at 2.13 to 2.26 Å", "Bader_charge_e": -1.35, "shift_from_the_mean_eV": 0.23}, {"share": 0.25, "neighbours": "2 Hf at 2.04 to 2.13 Å and 1 Zr at 2.17 Å", "Bader_charge_e": -1.33, "shift_from_the_mean_eV": -0.22}, {"share": 0.25, "neighbours": "2 Zr at 2.04 to 2.16 Å and 1 Hf at 2.13 Å", "Bader_charge_e": -1.32, "shift_from_the_mean_eV": -0.22}]}, {"line": "Zr 3d", "atom": "Zr13", "which": "of the Zr at and around the defect, the one with the largest initial-state shift, which is on or near a site of its own, 3.5 Å from the nearest part of the defect", "neighbours_in_r²SCAN": "7 O at 1.98 to 2.27 Å", "Bader_charge_in_r²SCAN_e": 2.65, "against": "the line of Zr in the perfect crystal", "shift_eV": {"r²SCAN": -0.46, "HSE06": -0.47, "PBEsol": -0.45}, "agreement_between_methods": "The three methods agree on the sign. They span 0.02 eV, or 4% of their mean size.", "parts_in_r²SCAN_eV": {"initial_state": -0.45, "screening": -0.01}, "alignment_and_images_included_in_r²SCAN_eV": -0.37, "reference_sites_in_r²SCAN": [{"neighbours": "7 O at 2.04 to 2.26 Å", "Bader_charge_e": 2.68}]}], "structure_in_r²SCAN": {"shape": "One Zn lies on a 7-fold site of Hf, with 7 O at 2.01 to 2.59 Å.", "largest_force_eV_per_Å": 0.02, "triplet_above_the_closed_shell_at_this_structure_and_k_point_eV": 4.54, "nearest_and_most_shifted_atoms": {"columns": "atom, x, y and z (Å from the defect's middle), Bader charge (e), and initial-state shift (eV; Hf 4f, O 1s and Zr 3d) from its own site in the perfect crystal, or for one of the defect's own atoms from its reference", "rows": ["Zn1 0.000 0.000 0.000 +1.40 –", "O2 -0.938 1.544 -0.876 -1.30 -0.49", "O3 0.528 0.851 1.844 -1.30 -0.49", "O4 -1.412 -1.118 1.088 -1.32 -0.54", "O5 1.736 0.908 -0.900 -1.30 -0.49", "O6 1.281 -1.557 1.174 -1.31 -0.62", "O7 1.127 -1.600 -1.430 -1.33 -0.76", "O8 -1.699 -1.266 -1.496 -1.30 -0.66", "O9 -2.135 1.585 1.698 -1.32 -0.25", "Zr10 2.278 -0.152 2.390 +2.66 -0.41", "Zr11 -0.327 -2.453 2.340 +2.67 -0.34", "Zr12 2.258 -0.144 -2.629 +2.68 -0.35", "Zr13 -0.338 2.539 2.416 +2.65 -0.45", "Hf14 2.601 -2.467 -0.154 +2.66 -0.38", "O15 0.526 0.861 -3.460 -1.32 -0.28", "Zr16 -0.318 -2.460 -2.631 +2.68 -0.38"]}, "primitive_cell_Å": ["0.0000 5.0511 0.0000", "-0.0077 0.0000 5.0781", "5.2654 0.0000 -0.0080"], "supercell_matrix": [[-2, 1, -1], [1, -2, -1], [-1, -2, 1]], "nearest_image_Å": 12.5}, "run_times": ["r²SCAN relaxation in VASP, with core levels and a triplet's single point (144 atoms): 1,099 s on 16 vCPUs (AMD EPYC).", "r²SCAN relaxation of the perfect cell in VASP, with core levels (144 atoms): 273 s on 16 vCPUs (Intel Xeon).", "r²SCAN single point in VASP, and its Bader charges in critic2, 2 runs (144 atoms): 282 to 290 s each on 16 vCPUs (AMD EPYC, Intel Xeon).", "r²SCAN single points without a core hole and with each, in VASP, from a semilocal warm-up, 3 runs (144 atoms): 574 to 994 s each on 16 vCPUs (AMD EPYC).", "HSE06 single point without a core hole, in VASP, from a semilocal warm-up, 2 runs (144 atoms): 1,373 to 1,472 s each on 16 vCPUs (AMD EPYC, Intel Xeon).", "HSE06 single point with a core hole, in VASP, from a semilocal warm-up, 8 runs (144 atoms): 1,185 to 2,026 s each on 16 vCPUs (AMD EPYC, Intel Xeon).", "PBEsol single points without a core hole and with each, in VASP, from a semilocal warm-up, 3 runs (144 atoms): 276 to 475 s each on 16 vCPUs (AMD EPYC).", "PBEsol single point without a core hole, in VASP, from a semilocal warm-up (144 atoms): 182 s on 16 vCPUs (AMD EPYC)."]}